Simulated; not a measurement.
{"formula": "Cu2HgSnTe2Se2", "space_group": "C2", "property": "point defect", "of": {"defect": "interstitial H"}, "method": {"name": "HSE06 supercell at one k-point, with the atoms held where r²SCAN+rVV10 left them after a search in PBEsol, and corrected for its size", "program": "VASP 6.6.1, with our DFT code for the band gap and the permittivities, and pydefect 0.10.1 for the correction", "known_error": "Hydrogen's levels were 0.09 eV from measured ones on average in eight semiconductors; those tests had no host whose gap r²SCAN closes."}, "notes": ["A shallow level's depth isn't the hybrid's own, since the model takes its mass and permittivity from the study in r²SCAN.", "The remaining notes are on the crystal's structure and ground state.", "r²SCAN+rVV10 puts Cu's and Ag's filled d levels too high, so such a compound's gap is typically 0.6 to 1.1 eV too narrow, and can close."], "caution": "Some of these results are doubtful; see the notes after them.", "values": {"host_band_gap_eV": 0.37, "stable_charges": [1, 0], "transition_levels": [{"charges": "+1/0", "above_valence_band_eV": 0.37, "below_conduction_band_eV": 0.0, "kind": "shallow donor"}]}, "structure": {"cell": {"a": 13.254, "b": 6.028, "c": 6.018, "beta": 116.4}, "sites": [["Cu", "4c", 0.2499, 0, 0.2766], ["Hg", "2a", 0, 0.4976, 0], ["Sn", "2b", 0, 0.0284, 0.5], ["Te", "4c", 0.1451, 0.7609, 0.8873], ["Se", "4c", 0.14, 0.2514, 0.3918]], "relaxed_in": "r²SCAN+rVV10", "starting_structure": "a calculated one from the Open Quantum Materials Database"}, "ground_state": {"method": "r²SCAN+rVV10", "program": "our DFT code", "energy_above_hull_meV_per_atom": 23, "magnetic_order": "none"}, "notes_on_the_results": {"notes": ["Charges from +1 to −1 were calculated, in a supercell of 48 atoms whose images lie 11.2 Å apart. There, at one mean-value k-point, away from Γ, VASP relaxed 13 defect structures with PBEsol, and then, with r²SCAN+rVV10, the best at each charge that the defect held. A relaxation stops, often at its first step in the second functional, once it is predicted to gain under 4 meV more in the first or 8 meV in the second, and that gain is counted. One that runs out of steps may have up to 50 meV left. The size correction (after Kumagai and Oba) uses a static permittivity of 17 to 20 by axis, from our DFT code's perturbation theory with r²SCAN. That functional gives this crystal next to no gap, so the permittivity is a rough one, from a coarse k-mesh that avoids the points of high symmetry.", "VASP then ran HSE06 on three of the defect's structures and on the perfect cell, with the atoms held. Those are the states that were stable in r²SCAN or might become so, and the hybrid hasn't tested any other charge. The valence-band top is the perfect cell's highest level, moved by r²SCAN's step from its k-point to the true top, and the gap of 0.4 eV is HSE06's by our DFT code. Spin–orbit coupling is left out, and may narrow that gap by up to a few tenths of an eV.", "As the Fermi level rises through the gap, the defect's charge goes from +1 to 0. (+1/0) is shallow: no deeper state of its electron was found, and a hydrogen-like model with a calculated band mass of 0.098 free-electron masses binds it by under 0.01 eV. No negative state was found to be stable in the gap (though the crossing (+1/−1) lies only 0.26 eV inside the conduction band).", "Counting from the valence-band top, the study from r²SCAN+rVV10's energies, in the same gap, has (+1/0) shallow, under 0.01 eV from the conduction-band bottom by a hydrogen-like model.", "At a charge of +1, it has 1 Se at 1.55 Å and 1 Cu at 1.85 Å.", "In HSE06 some of the charge is in a band at a charge of 0, so that state is left out.", "These further numbers aren't settled. A state at a charge of 0 isn't counted, since some of the charge is in a band. If it is counted, then by HSE06's own states, at +1, 0 and −1, (+1/0) lies 0.80 eV inside the conduction band. The energy of so spread a hole depends on the cell. At its one k-point, the perfect crystal's highest filled level lies 0.16 eV below the valence-band top, and the hole gains up to 0.10 eV by exchange with itself.", "Only its likeliest places were calculated, so a lower one may have been missed. With so narrow a gap in r²SCAN the bands are far from parabolic, so the band mass is rough, and so is a shallow level's depth. Only the nearest neighbours are listed, so longer bonds may be left out.", "In r²SCAN+rVV10 the crystal's bands meet or nearly do, so its step to the valence-band top is rough."]}, "run_times": {"this_property": ["Our DFT code, r²SCAN single point, 2 runs (8 atoms): 18 s (50 k-points) and 82 s (432 k-points) on 4 vCPUs (Intel Xeon Platinum 8488C).", "Our DFT code, r²SCAN single point with band energies, 3 runs (8 atoms): from 15 s (5×5×5 k-mesh, bands at 4 k-points) to 2.2 min (200 k-points, bands at 296 k-points) on 4 vCPUs (Intel Xeon), summing to 2.8 min.", "Our DFT code, r²SCAN single point with band energies (8 atoms, 200 k-points, bands at 10 k-points): 6 s on 16 vCPUs (AMD EPYC).", "Our DFT code, HSE06 single point with band energies, 3 runs (8 atoms, 75 k-points): from 2.5 min (bands at 2 k-points) to 3.4 min (bands at 5 k-points) on 16 vCPUs (AMD EPYC), summing to 8.8 min.", "Our DFT code, HSE06 single point (8 atoms, 75 k-points): 73 s on 16 vCPUs (AMD EPYC).", "Our DFT code, r²SCAN DFPT permittivity and Born charges with their ground state (8 atoms, 42 k-points): 3.0 min on 16 vCPUs (AMD EPYC).", "Our DFT code, r²SCAN DFPT Γ-point phonons with their ground state (8 atoms, 42 k-points): 78 min on 4 vCPUs (Intel Xeon 6975P-C).", "pydefect, finite-size charge corrections, 15 runs: 2 to 3 s each on 4 vCPUs (AMD EPYC), summing to 35 s.", "Its runs, timed or not, include those on the perfect crystal, and the semilocal search for the defect's structures."]}}